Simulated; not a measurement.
{"formula": "SrMg2", "space_group": "Imma", "property": "optical response and colour of a metal", "method": {"name": "r²SCAN", "program": "dft", "known_error": "In our tests on 21 metals, its reflectance near 633 nm missed the measured one by 4 percentage points in the median, but by 19 to 28 in copper, TiN and AuAl₂, and in an earlier test by 38 in VN."}, "notes": ["The spectrum is that of independent particles, without local fields or spin–orbit coupling. The free electrons' damping isn't calculated, but taken as 0.1 eV. The transitions between bands are smeared by 0.1 eV, and their lifetimes, which would smooth peaks and dips, are left out.", "A reflectance is a flat surface's at normal incidence, and the colour is that of its mirror reflection in daylight. They and ε are means over polarisations. The film is free-standing and has that mean ε, and the sunlight is AM1.5G. The sphere is far smaller than the wavelength, and a value for a range is a mean over photon energy.", "The lowest plasmon is taken as the first energy at which ε₁ rises through zero with an ε₂ under 2, or under 5 if that zero is sharp. The strongest peak of energy loss can lie far higher. Over 8 eV ε₁ often grazes zero, so the plasmon can be many eV wide, and another zero could have counted. Its energy hasn't been tested against measurement."], "caution": "The crystal's structure or ground state is in some doubt; see the notes after the results.", "structure": {"cell": {"a": 5.348, "b": 8.492, "c": 8.744}, "sites": [["Sr", "4e", 0, 0.25, 0.0552], ["Mg", "8h", 0, 0.0658, 0.664]], "relaxed_in": "r²SCAN", "starting_structure": "a calculated one from the Alexandria database"}, "values": {"unscreened_plasma_energy_of_free_electrons_eV": 4.15, "least_unscreened_plasma_energy_over_polarisations_eV": 3.93, "polarisation_of_plasmon_and_onset": "along a", "lowest_plasmon_eV": 9.33, "interband_onset_eV": null, "reflectance_percent": {"450 nm": 70, "550 nm": 75, "633 nm": 79, "650 nm": 79}, "permittivity_at_633_nm": {"ε1": -14, "ε2": 7.7}, "interband_ε2": {"0.5 eV": 95, "0.75 eV": 50, "1 eV": 32, "1.25 eV": 25, "1.5 eV": 16, "2 eV": 6.9, "3 eV": 3.3, "5 eV": 1.8}, "plasmonic_quality_−ε1/ε2_at_633_nm": 1.9, "colour_CIELAB": {"L*": 90, "a*": 1, "b*": 5, "C*": 5}, "sunlight_absorbed_by_an_opaque_piece_percent": 24, "daylight_through_a_10_nm_film_percent": 45, "width_of_hyperbolic_range_eV": 0.0, "absorption_of_a_small_sphere_in_water_um2_per_um3": {"400 to 700 nm": 33, "700 to 1350 nm": 4.0}, "mean_interband_ε2_from_800_to_2500_nm": 39}, "ground_state": {"method": "r²SCAN", "program": "dft", "energy_above_hull_meV_per_atom": 73, "magnetic_order": "none"}, "notes_on_the_results": {"notes": ["The free electrons' plasma energy is 4.15 eV (4.6 along a, 3.9 along b and 3.9 along c). The plasmon is given for light polarised along a, where the crystal conducts best. With the transitions between bands, the lowest plasmon lies at 9.33 eV, where that polarisation's ε₁ rises through zero and ε₂, with the free electrons' part, is 0.14.", "For light polarised along a, the ε₂ of the transitions between bands is already over 1 at 0.3 eV, the lowest energy that is looked at, so no onset is given. A clear window, in which it stays under 1 just above the plasmon, is looked for only where the plasmon lies under 5 eV.", "At 633 nm, depending on the polarisation, it reflects 76% along a, 82% along b and 81% along c, a contrast of 6 points.", "Between 0.5 and 5 eV, a small sphere of it in water absorbs with its most prominent peak at 4.24 eV, where its cross-section for each volume is 175 μm² per μm³ and ε is −3.1 + 2.4i for the polarisation that absorbs most. The sphere's plasmon needs ε₁ near −3.5 and a small ε₂.", "The remaining notes are on the crystal's structure and ground state.", "The crystal lies 73 meV per atom above another structure of this formula, one from the Materials Project in space group P6_3/mmc."]}, "run_times": {"this_property": ["r²SCAN single point with independent-particle optics (6 atoms, 320 k-points, 80-point k-mesh for the optics, 96 bands, k·p interpolation between the k-points): 72 s on 4 vCPUs (Intel Xeon)."]}}